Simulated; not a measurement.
{"formula": "Pr3InO", "space_group": "Pm-3m", "property": "surface energy and work function", "of": {"face": "(1 1 0)", "terminations": ["PrInO, with 2 Pr at 1.77 Å beneath it as cut", "2 Pr, with PrInO at 1.78 Å beneath it as cut"]}, "method": {"name": "r²SCAN on a slab", "program": "our DFT code", "known_error": "In our r²SCAN tests, work functions were 0.2 eV too low on average and up to 0.7 (37 faces of 16 crystals), and five elements' mean surface energies within 21% of measurement; compounds' are untested."}, "notes": ["The surface stress is rough: in our test on one face of a metal, it went from 0.8 to 1.9 N/m with the mesh and the thickness.", "The cut breaks 16.8 Pr–In (3.55 Å), 16.8 Pr–Pr (3.55 Å) and 5.6 Pr–O (2.51 Å) bonds per nm², for the two new faces together.", "The slab's two sides differ, so its energy and stress are their means, and any pair of numbers is in the order of the terminations.", "The slab is bare and stoichiometric. A learned potential (PET-OMat) chose its cut and starting positions, from which r²SCAN relaxed it, with its middle held. A reconstruction may have been missed, and no other thickness was tried.", "The remaining notes are on the crystal's structure and ground state.", "Pr is calculated as trivalent, with its 4f electrons held in the core, so their moment and levels are left out. Its PAW file is pslibrary's, regenerated with an added f projector that was set by agreement with VASP."], "structure": {"cell": {"a": 5.02}, "sites": [["Pr", "3c", 0, 0.5, 0.5], ["In", "1a", 0, 0, 0], ["O", "1b", 0.5, 0.5, 0.5]], "relaxed_in": "r²SCAN", "starting_structure": "a measured one from the Crystallography Open Database", "slab": {"atoms": 15, "thickness_A": 10.6, "surface_cell": {"a": 5.02, "b": 7.1, "gamma": 90.0}}}, "values": {"mean_surface_energy_J_per_m2": 1.2, "work_function_eV": [2.78, 2.7], "mean_tensile_surface_stress_averaged_over_directions_N_per_m": 1.3, "outer_atoms_move_out_from_slab_middle_A": [{"Pr": 0.19, "In": -0.26, "O": -0.13}, {"Pr": -0.05}]}, "ground_state": {"method": "r²SCAN", "program": "our DFT code", "energy_above_hull_meV_per_atom": 0, "magnetic_order_without_4f_moments": "none"}, "notes_on_the_results": {"notes": ["Another cut of this face gives 1.19 J/m²."]}, "run_times": {"this_property": ["The learned potential PET-OMat, first guess at the structure, which DFT may not use (5 atoms): 9 s on 4 vCPUs (AMD EPYC).", "The learned potential PET-OMat, screening and relaxations of candidate slabs, 3 runs (at most 96 atoms): from 24 s (1 face) to 1.8 min (7 faces) on 16 vCPUs (AMD EPYC), summing to 2.6 min.", "Our DFT code, r²SCAN relaxation in a fixed cell, 5 runs (cell with vacuum): from 16 s (15 atoms, 64 k-points, 4 steps) to 62 s (40 atoms, 18 k-points, 6 steps) on 16 vCPUs (AMD EPYC), summing to 2.5 min.", "Our DFT code, r²SCAN single point, 4 runs: from 23 s (5 atoms, 1,573 k-points) to 80 s (15 atoms, 121 k-points, cell with vacuum) on 4 vCPUs (Intel Xeon), summing to 3.5 min.", "Our DFT code, r²SCAN single point, 6 runs: from 14 s (15 atoms, 88 k-points, cell with vacuum) to 66 s (40 atoms, 40 k-points, cell with vacuum) on 16 vCPUs, summing to 3.2 min.", "Together these used 2.5 vCPU-hours.", "These runs were for 5 cuts of its faces together."]}}